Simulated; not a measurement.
{"formula": "V2RhPt3", "space_group": "Pmm2", "property": "plasma frequency and Fermi velocity", "method": {"name": "r²SCAN", "program": "The DFT code and BoltzTraP2 26.3.1", "known_error": "In our tests on 28 metals, its plasma frequencies missed the measured ones by 13% in the median and were mostly too high, most of all in the magnets Fe and FeSn, at 1.7 and 2.6 times the measured."}, "notes": ["These are the figures of the magnetic order that is given, and can change much with that order."], "caution": "Some of these results are doubtful; see the notes after them.", "values": {"plasma_frequency_eV": null, "rms_fermi_velocity_1e5_m_per_s": null, "resistivity_times_mean_free_path_1e-16_ohm_m2": null}, "structure": {"cell": {"a": 2.717, "b": 3.75, "c": 8.398}, "sites": [["V", "1a", 0, 0, 0], ["V", "1d", 0.5, 0.5, 0.4886], ["Rh", "1a", 0, 0, 0.3376], ["Pt", "1a", 0, 0, 0.6542], ["Pt", "1d", 0.5, 0.5, 0.1636], ["Pt", "1d", 0.5, 0.5, 0.8382]], "relaxed_in": "r²SCAN", "starting_structure": "a calculated one from the Open Quantum Materials Database"}, "ground_state": {"method": "r²SCAN", "program": "dft", "energy_above_hull_meV_per_atom": 34, "magnetic_order": "antiferromagnetic"}, "notes_on_the_results": {"notes": ["The sums over the Fermi surface are at 300 K, without spin–orbit coupling. The plasma frequency is Drude's, unscreened. All electrons are taken to have one mean free path λ, which isn't calculated. Correlations that make electrons heavier are left out. The figures below failed a check, so they are only a guide, and aren't given as values.", "The plasma frequency is 5.07 eV along a, 3.56 along b and 3.15 along c, with a root mean square of 4.02. The root-mean-square velocity is 3.56 × 10⁵ m/s. On their own k-mesh, these sums have 0.69 states per eV and atom at the Fermi level.", "The resistivity times λ is 8.65 × 10⁻¹⁶ Ω m² along a, 14.7 along b and 18.3 along c, with a harmonic mean of 12.6.", "These figures fail our check of the slopes at some points, where the interpolated ones are about 7% too shallow.", "The remaining notes are on the crystal's structure and ground state.", "Only some starts reach its moments, and DFT often gives such a metal moments that the real one lacks, so this one's may not be real."]}, "run_times": {"this_property": ["r²SCAN single point with band energies, 42 runs (12 atoms, 504 k-points, spin-polarised): from 36 s (bands at 88 k-points) to 2.1 min (bands at 514 k-points) on 16 vCPUs, summing to 64 min.", "BoltzTraP2, band interpolation and Boltzmann transport, 4 runs (12 atoms, 18 bands): from 7 s (88 irreducible k-points) to 22 s (1,407 irreducible k-points) on 4 vCPUs (AMD EPYC), summing to 48 s.", "BoltzTraP2, band interpolation and Boltzmann transport, 2 runs (12 atoms, 18 bands): 82 s (3,969 irreducible k-points) and 7.9 min (11,310 irreducible k-points) on 32 vCPUs (AMD EPYC).", "Together these used 22 vCPU-hours."]}}